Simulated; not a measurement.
{"molecule": "MoCl4(OMe)", "what": "How tetrachloro(methoxo)molybdenum ionises, takes up an electron and breaks into ions, in the gas", "formula": "CH3Cl4MoO", "ligands": {"OMe": "methoxo"}, "about": "Each species is calculated as one molecule in vacuum, in its lowest form found. Molecules are chosen to fill series, and some have never been made.", "series": ["The ions of MoCl4X, in the gas", "The ions of MoClₙ(OMe), in the gas", "Ions by the loss of Cl from MoCl4X, in the gas", "Ions by the loss of Cl from MoClₙ(OMe), in the gas", "Ions by the loss of X from MoCl4X, in the gas", "Ions by the loss of OMe from MoClₙ(OMe), in the gas"], "method": {"program": "PySCF 2.15.1, with density fitting. Our own code converges most of its orbitals, by direct minimisation, moves the atoms, and does some of its sums in a faster order.", "structures": "Relaxed in ωB97X-D3(BJ) and def2-TZVP (def2-SVP on C and H past 12 atoms), with core potentials beyond Kr, and with diffuse s and p functions for an anion. Differences of its forces gave the harmonic vibrations. Hirshfeld's charges and spins rest on spherical, spin-restricted Hartree–Fock atoms in their ground configurations, with fractional fillings.", "search": "A neutral's shapes, conformers and spins were searched with the learned potential OrbMol-v2, and then with DFT. Each ion was relaxed in its likely spins, first in def2-SVP, from the neutral's structure, from forms that the potential proposed and, with up to 8 atoms, from stretched and bent ones. It's the lowest form that any start reached, even if its bonds changed. Other isomers weren't searched for, and may lie lower.", "energies": "Differences of single points on those structures, with all electrons and scalar relativity (X2C), in x2c-TZVPPall with diffuse s, p and d functions (on H, x2c-TZVPall with a diffuse s). Each electronic state is the lowest found in ωB97X-D3(BJ), and the other methods start from it. Open shells are unrestricted, and so is a singlet where that was found to lower it. The main method is ωB97M-V, whose VV10 term is added after convergence, and B2GP-PLYP is a double hybrid. Each species has the spin that is lowest in ωB97M-V, unless all three other functionals put another lower. PBE0, and r²SCAN more so, tend to spread a hole or an extra electron too widely, which makes such ions too stable. An anion counts only if it holds its electron, in ωB97M-V and at its own structure, since the energy of one that doesn't depends on the basis.", "CCSD(T)": "On BHandHLYP's determinant of the same state, in x2c-QZVPPall with diffuse s to f functions (on H, x2c-TZVPPall with diffuse s and p). The empty orbitals are cut to the natural ones with fillings over about 10⁻⁴, and MP2 adds the rest. The valence is correlated, with the outer core of groups 1 to 12 and the filled d shell of groups 13 and 14. It isn't extrapolated to a complete basis.", "shared_terms": "Every method's value includes the same spin–orbit shift, from two-component X2C with Boettger's screening, in a split-valence basis, with 30% exact and 70% non-collinear Slater exchange, whose spin part is scaled where a transition metal's spin would otherwise change. In tests that scaling itself lowered a state by up to 0.14 eV (2% of an ionisation energy), and which states had it isn't recorded. The shift can also miss much of a degenerate level's lowering, which matters most in small radicals of heavy metals. Adiabatic values and thresholds are for 0 K, with the same unscaled zero-point energies. Vertical ones have none. An affinity is positive where the anion lies below the neutral.", "neutrals_whose_search_was_refined_in_PBE0-D3(BJ)_in_dft": ["MoCl4", "OCH3"]}, "checks_against_measurements": ["On 24 measured vertical ionisation energies of transition metals' compounds (d⁰ and d¹⁰ halides and oxides, metallocenes and two carbonyls), ωB97M-V is off by a mean of 0.22 eV (2.3%), which passes the limit of 5% that was set beforehand, as do its trends. It had no case like this one, so this counts as unchecked.", "On 23 measured adiabatic ionisation energies of transition metals' compounds (small oxides, carbonyls, Cp compounds and three monofluorides), ωB97M-V is off by a mean of 0.22 eV (2.9%), which passes the limit of 5% that was set beforehand, as do its trends. It had no case like this one, so this counts as unchecked.", "On 36 measured adiabatic electron affinities of transition metals' compounds (mostly oxides and carbonyls, with only two halides), ωB97M-V is off by a mean of 0.20 eV (9.8%), which passes the limit of 12% that was set beforehand, as do its trends. It had no case like this one, so this counts as unchecked.", "On 14 measured vertical detachment energies (two thirds of them of metal halides' closed-shell anions), ωB97M-V is off by a mean of 0.13 eV (2.7%), but that is too few to judge. It gave no value for 1 more. Its mean signed error is -2.0%, and its largest is 0.22 eV. Its differences between related molecules are 17% off, and 5 of the 5 that are clearly not zero have the right sign. The other methods' mean errors are PBE0-D3(BJ) 11.1% on 14, r²SCAN-D4 15.0% on 14, B2GP-PLYP-D3(BJ) 5.4% on 14, CCSD(T) 1.2% on 14.", "On 16 measured thresholds of dissociative ionisation (of halomethanes, three hydrides and three carbonyls), ωB97M-V is off by a mean of 0.25 eV (2.1%), which passes the limit of 3% that was set beforehand, as do its trends. It had no case like this one, so this counts as unchecked.", "Vertical affinities and the other thresholds have no check of their own."], "check_of_the_search": "120 of these molecules, of up to 25 atoms, were drawn at random and calculated again from other starts, with twice the search. Of 63 main-group ones, 59 kept their ionisation energies and adiabatic affinity within 0.05 eV (about 0.5% of an ionisation energy), and in 1 a value changed by over 0.2 eV or only one search found the ion. Of 57 with a transition metal, 54 kept their ionisation energies and adiabatic affinity within 0.05 eV (about 0.5% of an ionisation energy), and in none a value changed by over 0.2 eV or only one search found the ion.", "check_in_a_second_code": "Psi4 1.11 repeated ωB97M-V's single points for 56 small molecules drawn at random, from its own first guess and with no search for the electronic state. Of 99 adiabatic ionisation energies and affinities, 88 agree within 0.02 eV (about 0.2% of an ionisation energy, or 1% of an affinity), and 9 differ by over 0.1 eV. In 8 of those Psi4's total energies are the higher, as they would be if it stopped in a higher state. The median difference is 0.3 meV. ", "doubts": ["Some of these results are doubtful; see the notes after them."], "ionisation": {"vertical_ionisation_energy": {"eV": {"ωB97M-V": 9.19, "PBE0-D3(BJ)": 8.86, "r²SCAN-D4": 8.46, "B2GP-PLYP-D3(BJ)": 8.49, "CCSD(T)": 8.81}, "agreement": "They agree on its sign, and span 0.73 eV (8% of ωB97M-V's).", "of_which_eV": {"spin–orbit": 0.0}}, "adiabatic_ionisation_energy": {"eV": {"ωB97M-V": 8.83, "PBE0-D3(BJ)": 8.53, "r²SCAN-D4": 8.23, "B2GP-PLYP-D3(BJ)": 8.21, "CCSD(T)": 8.5}, "agreement": "They agree on its sign, and span 0.62 eV (7% of ωB97M-V's).", "of_which_eV": {"zero-point": 0.02, "spin–orbit": 0.0}}, "the_ion's_relaxation_from_the_neutral's_structure_in_ωB97M-V_eV": -0.38, "the_orbital_that_is_emptied_in_ωB97M-V": {"percent_on": {"Mo 4d": 60, "Cl 3p": 37}, "rms_radius_Å": 1.7, "without_that_electron_it_is_a": "singlet"}}, "attachment": {"vertical_electron_affinity": {"eV": {"ωB97M-V": 3.28, "PBE0-D3(BJ)": 3.07, "r²SCAN-D4": 2.81, "B2GP-PLYP-D3(BJ)": 2.92, "CCSD(T)": 3.11}, "agreement": "They agree on its sign, and span 0.47 eV (14% of ωB97M-V's).", "of_which_eV": {"spin–orbit": 0.0}}, "adiabatic_electron_affinity": {"eV": {"ωB97M-V": 3.81, "PBE0-D3(BJ)": 3.55, "r²SCAN-D4": 3.37, "B2GP-PLYP-D3(BJ)": 3.44, "CCSD(T)": 3.66}, "agreement": "They agree on its sign, and span 0.44 eV (12% of ωB97M-V's).", "of_which_eV": {"zero-point": 0.02, "spin–orbit": 0.0}}, "anion's_vertical_detachment_energy": {"eV": {"ωB97M-V": 4.13, "PBE0-D3(BJ)": 3.85, "r²SCAN-D4": 3.53, "B2GP-PLYP-D3(BJ)": 3.68, "CCSD(T)": 3.9}, "agreement": "They agree on its sign, and span 0.60 eV (15% of ωB97M-V's).", "of_which_eV": {"spin–orbit": -0.01}}, "the_ion's_relaxation_from_the_neutral's_structure_in_ωB97M-V_eV": -0.51, "the_extra_electron's_orbital_in_the_relaxed_anion_in_ωB97M-V": {"percent_on": {"Mo 4d": 66, "Cl 3p": 22, "O 2p": 6, "beyond the free atoms' filled and partly filled shells": 4}, "rms_radius_Å": 1.6, "without_that_electron_it_is_a": "doublet"}}, "breaking": {"a_threshold_is": "The least energy that an electron has to bring, for two parts at rest in their lowest forms. An ion can appear later than that, since no barrier or rate of breaking is calculated, and attachment happens only at the molecule's resonances, which aren't calculated either. A negative threshold means that the step gives out energy. To break a bond into neutrals or an ion pair, an electron usually has to excite the molecule first, which can take several eV more than the energy given. Only the breaks that are listed were calculated, and another, such as one within a ligand or the loss of H2 or HX, may need less.", "breaks": [{"parts": [{"species": "MoCl3(OMe)", "name": "trichloro(methoxo)molybdenum", "spins": {"MoCl3(OMe)": "triplet", "MoCl3(OMe)⁺": "doublet", "MoCl3(OMe)⁻": "quartet"}, "in_ωB97M-V_eV": {"adiabatic ionisation energy": 8.21, "adiabatic electron affinity": 2.48}}, {"species": "Cl", "name": "chlorine atom", "spins": {"Cl": "doublet", "Cl⁺": "triplet", "Cl⁻": "singlet"}, "in_ωB97M-V_eV": {"adiabatic ionisation energy": 12.99, "adiabatic electron affinity": 3.59}}], "thresholds": [{"bond dissociation energy at 0 K": "MoCl4(OMe) → MoCl3(OMe) + Cl", "eV": {"ωB97M-V": 2.23, "PBE0-D3(BJ)": 2.38, "r²SCAN-D4": 2.61, "B2GP-PLYP-D3(BJ)": 2.53, "CCSD(T)": 2.4}, "agreement": "They agree on its sign, and span 0.38 eV (17% of ωB97M-V's).", "of_which_eV": {"zero-point": -0.06, "spin–orbit": -0.04}}, {"dissociative ionisation": "e⁻ + MoCl4(OMe) → MoCl3(OMe)⁺ + Cl + 2 e⁻", "eV": {"ωB97M-V": 10.44, "PBE0-D3(BJ)": 10.42, "r²SCAN-D4": 10.44, "B2GP-PLYP-D3(BJ)": 10.37, "CCSD(T)": 10.42}, "agreement": "They agree on its sign, and span 0.07 eV (1% of ωB97M-V's).", "of_which_eV": {"zero-point": -0.04, "spin–orbit": -0.04}, "dissociation_energy_of_MoCl4(OMe)⁺_into_these_in_ωB97M-V_eV": 1.61}, {"dissociative ionisation": "e⁻ + MoCl4(OMe) → MoCl3(OMe) + Cl⁺ + 2 e⁻", "eV": {"ωB97M-V": 15.22, "PBE0-D3(BJ)": 15.35, "r²SCAN-D4": 15.63, "B2GP-PLYP-D3(BJ)": 15.42, "CCSD(T)": 15.3}, "agreement": "They agree on its sign, and span 0.41 eV (3% of ωB97M-V's).", "of_which_eV": {"zero-point": -0.06, "spin–orbit": -0.01}, "dissociation_energy_of_MoCl4(OMe)⁺_into_these_in_ωB97M-V_eV": 6.38}, {"dissociative attachment": "e⁻ + MoCl4(OMe) → MoCl3(OMe)⁻ + Cl", "eV": {"ωB97M-V": -0.25, "PBE0-D3(BJ)": 0.1, "r²SCAN-D4": 0.45, "B2GP-PLYP-D3(BJ)": 0.29, "CCSD(T)": 0.0}, "agreement": "They disagree on its sign, and span 0.70 eV (280% of ωB97M-V's).", "of_which_eV": {"zero-point": -0.09, "spin–orbit": -0.04}, "dissociation_energy_of_MoCl4(OMe)⁻_into_these_in_ωB97M-V_eV": 3.56}, {"dissociative attachment": "e⁻ + MoCl4(OMe) → MoCl3(OMe) + Cl⁻", "eV": {"ωB97M-V": -1.35, "PBE0-D3(BJ)": -1.14, "r²SCAN-D4": -0.96, "B2GP-PLYP-D3(BJ)": -0.98, "CCSD(T)": -1.12}, "agreement": "They agree on its sign, and span 0.39 eV (29% of ωB97M-V's).", "of_which_eV": {"zero-point": -0.06, "spin–orbit": 0.0}, "dissociation_energy_of_MoCl4(OMe)⁻_into_these_in_ωB97M-V_eV": 2.46}, {"ion pair": "e⁻ + MoCl4(OMe) → MoCl3(OMe)⁺ + Cl⁻ + e⁻", "eV": {"ωB97M-V": 6.85, "PBE0-D3(BJ)": 6.9, "r²SCAN-D4": 6.87, "B2GP-PLYP-D3(BJ)": 6.86, "CCSD(T)": 6.9}, "agreement": "They agree on its sign, and span 0.05 eV (1% of ωB97M-V's).", "of_which_eV": {"zero-point": -0.04, "spin–orbit": 0.0}}]}, {"parts": [{"species": "MoCl4", "name": "molybdenum tetrachloride", "spins": {"MoCl4": "triplet", "MoCl4⁺": "doublet", "MoCl4⁻": "quartet"}, "in_ωB97M-V_eV": {"adiabatic ionisation energy": 8.97, "adiabatic electron affinity": 2.92}}, {"species": "OCH3", "name": "methoxy radical", "spins": {"OCH3": "doublet", "OCH3⁺": "singlet", "OCH3⁻": "singlet"}, "in_ωB97M-V_eV": {"adiabatic ionisation energy, to OCH3⁺ (rearranged)": 7.17, "adiabatic electron affinity": 1.46}, "notes": ["OCH3⁺ has 1 stretched or broken C–H bond (1.89 Å) and 1 new O–H contact at a bonding distance (0.98 Å).", "In the search's def2-SVP, the lowest form with the neutral's bonds is a triplet 3.5 eV higher, which may not be a minimum."]}], "thresholds": [{"bond dissociation energy at 0 K": "MoCl4(OMe) → MoCl4 + OCH3", "eV": {"ωB97M-V": 2.11, "PBE0-D3(BJ)": 2.11, "r²SCAN-D4": 2.27, "B2GP-PLYP-D3(BJ)": 2.48, "CCSD(T)": 2.42}, "agreement": "They agree on its sign, and span 0.37 eV (18% of ωB97M-V's).", "of_which_eV": {"zero-point": -0.17, "spin–orbit": 0.0}}, {"dissociative ionisation": "e⁻ + MoCl4(OMe) → MoCl4⁺ + OCH3 + 2 e⁻", "eV": {"ωB97M-V": 11.08, "PBE0-D3(BJ)": 10.92, "r²SCAN-D4": 10.89, "B2GP-PLYP-D3(BJ)": 11.09, "CCSD(T)": 11.21}, "agreement": "They agree on its sign, and span 0.32 eV (3% of ωB97M-V's).", "of_which_eV": {"zero-point": -0.15, "spin–orbit": 0.0}, "dissociation_energy_of_MoCl4(OMe)⁺_into_these_in_ωB97M-V_eV": 2.25}, {"dissociative ionisation": "e⁻ + MoCl4(OMe) → MoCl4 + OCH3⁺ (rearranged) + 2 e⁻", "eV": {"ωB97M-V": 9.29, "PBE0-D3(BJ)": 9.48, "r²SCAN-D4": 9.71, "B2GP-PLYP-D3(BJ)": 9.65, "CCSD(T)": 9.56}, "agreement": "They agree on its sign, and span 0.42 eV (5% of ωB97M-V's).", "of_which_eV": {"zero-point": -0.05, "spin–orbit": 0.0}, "dissociation_energy_of_MoCl4(OMe)⁺_into_these_in_ωB97M-V_eV": 0.45}, {"dissociative attachment": "e⁻ + MoCl4(OMe) → MoCl4⁻ + OCH3", "eV": {"ωB97M-V": -0.81, "PBE0-D3(BJ)": -0.58, "r²SCAN-D4": -0.23, "B2GP-PLYP-D3(BJ)": -0.18, "CCSD(T)": -0.42}, "agreement": "They agree on its sign, and span 0.63 eV (78% of ωB97M-V's).", "of_which_eV": {"zero-point": -0.19, "spin–orbit": 0.0}, "dissociation_energy_of_MoCl4(OMe)⁻_into_these_in_ωB97M-V_eV": 3.0}, {"dissociative attachment": "e⁻ + MoCl4(OMe) → MoCl4 + OCH3⁻", "eV": {"ωB97M-V": 0.65, "PBE0-D3(BJ)": 0.74, "r²SCAN-D4": 0.88, "B2GP-PLYP-D3(BJ)": 0.98, "CCSD(T)": 0.87}, "agreement": "They agree on its sign, and span 0.33 eV (51% of ωB97M-V's).", "of_which_eV": {"zero-point": -0.19, "spin–orbit": 0.0}, "dissociation_energy_of_MoCl4(OMe)⁻_into_these_in_ωB97M-V_eV": 4.46}, {"ion pair": "e⁻ + MoCl4(OMe) → MoCl4⁻ + OCH3⁺ (rearranged) + e⁻", "eV": {"ωB97M-V": 6.36, "PBE0-D3(BJ)": 6.79, "r²SCAN-D4": 7.21, "B2GP-PLYP-D3(BJ)": 6.99, "CCSD(T)": 6.72}, "agreement": "They agree on its sign, and span 0.85 eV (13% of ωB97M-V's).", "of_which_eV": {"zero-point": -0.08, "spin–orbit": 0.0}}]}], "notes": ["In ωB97M-V the lowest dissociative ionisation here is e⁻ + MoCl4(OMe) → MoCl4 + OCH3⁺ (rearranged) + 2 e⁻, at 9.29 eV. It's the lowest in the other methods too.", "Of the thresholds given, the lowest whose ion keeps its own bonds is e⁻ + MoCl4(OMe) → MoCl3(OMe)⁺ + Cl + 2 e⁻, at 10.44 eV.", "In ωB97M-V the lowest dissociative attachment here is e⁻ + MoCl4(OMe) → MoCl3(OMe) + Cl⁻, at -1.35 eV. It's the lowest in the other methods too."]}, "structures": [{"species": "MoCl4(OMe)", "spin": "doublet", "⟨S²⟩_in_ωB97M-V": 0.76, "starts_relaxed": {"by the learned potential": 24, "by DFT": 3}, "in_ωB97X-D3(BJ)": {"parts": [{"part": "Mo", "count": 1, "Hirshfeld_charge_e": 0.73, "Hirshfeld_spin": 0.79}, {"part": "Cl", "count": 1, "distances_Å": {"Mo–Cl": 2.314}, "Hirshfeld_charge_e": -0.22, "Hirshfeld_spin": 0.06}, {"part": "Cl", "count": 2, "distances_Å": {"Mo–Cl": 2.243}, "Hirshfeld_charge_e": -0.15, "Hirshfeld_spin": 0.05}, {"part": "Cl", "count": 1, "distances_Å": {"Mo–Cl": 2.293}, "Hirshfeld_charge_e": -0.22, "Hirshfeld_spin": 0.07}, {"part": "OMe", "count": 1, "distances_Å": {"Mo–O": 1.763}, "Hirshfeld_charge_e": 0.02, "Hirshfeld_spin": -0.02}], "angles_degrees": {"Cl–Mo–Cl": [88, 89, 122, 173], "Cl–Mo–O": [91, 97, 118, 120]}, "zero_point_energy_eV": 1.305, "atoms_Å": "Mo 0.000 0.000 0.000; Cl -0.498 -2.259 -0.062; Cl -2.132 0.385 0.581; Cl 1.590 -0.484 1.506; Cl 0.439 2.224 0.344; C 0.634 -0.845 -2.857; O 0.394 -0.020 -1.719; H 0.091 -0.415 -3.697; H 1.707 -0.852 -3.049; H 0.271 -1.848 -2.621"}}, {"species": "MoCl4(OMe)⁺", "spin": "singlet", "spins_relaxed": ["singlet", "triplet"], "starts_relaxed": {"by the learned potential": 48, "by DFT": 6}, "in_ωB97X-D3(BJ)": {"parts": [{"part": "Mo", "count": 1, "Hirshfeld_charge_e": 0.85}, {"part": "Cl", "count": 2, "distances_Å": {"Mo–Cl": 2.232}, "Hirshfeld_charge_e": -0.02}, {"part": "Cl", "count": 2, "distances_Å": {"Mo–Cl": 2.18}, "Hirshfeld_charge_e": 0.03}, {"part": "OMe", "count": 1, "distances_Å": {"Mo–O": 1.771}, "Hirshfeld_charge_e": 0.14}], "angles_degrees": {"Cl–Mo–Cl": [85, 91, 92, 116, 121, 123], "Cl–Mo–O": [84, 93, 95, 169]}, "zero_point_energy_eV": 1.329, "atoms_Å": "Mo 0.000 0.000 0.000; Cl 1.280 -1.828 0.032; Cl -2.162 -0.077 -0.270; Cl -0.209 -0.357 2.188; Cl 0.844 1.980 0.308; C 0.828 -0.544 -2.969; O 0.326 -0.028 -1.741; H -0.029 -0.810 -3.589; H 1.426 0.241 -3.434; H 1.435 -1.421 -2.732"}}, {"species": "MoCl4(OMe)⁻", "spin": "triplet", "⟨S²⟩_in_ωB97M-V": 2.01, "spins_relaxed": ["singlet", "triplet"], "electronic_energies_of_other_low_spins_over_this_one_eV": {"singlet": {"ωB97M-V": 0.35, "PBE0-D3(BJ)": 0.36, "r²SCAN-D4": 0.39, "B2GP-PLYP-D3(BJ)": 0.37, "note": "This is a mixture of spins (⟨S²⟩ is 0.98 in ωB97M-V), so the pure singlet's gap may differ much. It's probably about twice as large."}}, "starts_relaxed": {"by the learned potential": 48, "by DFT": 4}, "in_ωB97X-D3(BJ)": {"parts": [{"part": "Mo", "count": 1, "Hirshfeld_charge_e": 0.57, "Hirshfeld_spin": 1.64}, {"part": "Cl", "count": 1, "distances_Å": {"Mo–Cl": 2.412}, "Hirshfeld_charge_e": -0.38, "Hirshfeld_spin": 0.1}, {"part": "Cl", "count": 2, "distances_Å": {"Mo–Cl": 2.294}, "Hirshfeld_charge_e": -0.29, "Hirshfeld_spin": 0.05}, {"part": "Cl", "count": 1, "distances_Å": {"Mo–Cl": 2.385}, "Hirshfeld_charge_e": -0.4, "Hirshfeld_spin": 0.1}, {"part": "OMe", "count": 1, "distances_Å": {"Mo–O": 1.849}, "Hirshfeld_charge_e": -0.22, "Hirshfeld_spin": 0.06}], "angles_degrees": {"Cl–Mo–Cl": [89, 91, 125, 179], "Cl–Mo–O": [90, 91, 118]}, "zero_point_energy_eV": 1.289, "atoms_Å": "Mo 0.000 0.000 0.000; Cl -0.167 -2.391 -0.268; Cl -2.201 0.035 0.644; Cl 1.773 -0.324 1.419; Cl 0.155 2.361 0.299; C 0.485 -0.780 -2.829; O 0.369 0.186 -1.802; H 0.723 -0.243 -3.753; H 1.277 -1.496 -2.601; H -0.450 -1.331 -2.950"}}], "notes_on_the_results": {"doubts": ["ωB97M-V is 0.40 eV from CCSD(T) for e⁻ + MoCl4(OMe) → MoCl4⁻ + OCH3 (and over 0.35 eV for the vertical ionisation energy and 1 more threshold), so the main value is unsure.", "CCSD(T) is unsure, since its triples move it by 0.82 eV for e⁻ + MoCl4(OMe) → MoCl4⁻ + OCH3 (and over 0.6 eV for the vertical ionisation energy and 2 more thresholds)."]}, "run_times": ["search over shapes, conformers and spins, with the learned potential OrbMol-v2, 2 runs (9 to 10 atoms): 23 s each on 4 vCPUs (AMD EPYC, Intel Xeon).", "ωB97X-D3(BJ) relaxations of a neutral species, with its vibrations, and its single points in four functionals and with spin–orbit coupling, and its ions at that structure, its Hartree–Fock orbitals and its dipole in small fields, in PySCF, 3 runs (5 to 10 atoms): 1,168 to 3,733 s each on 8 vCPUs (AMD EPYC, Intel Xeon).", "CCSD(T) in a quadruple-zeta basis, in PySCF, 12 runs (9 to 10 atoms): 890 to 12,842 s each on 32 vCPUs (AMD EPYC, Intel Xeon).", "search over the ions' shapes, conformers and spins, with the learned potential OrbMol-v2, 4 runs (5 to 10 atoms): 22 to 102 s each on 4 vCPUs (AMD EPYC).", "ωB97X-D3(BJ) relaxations of a cation, with its vibrations, and its single points in four functionals and with spin–orbit coupling, in PySCF, 3 runs (5 to 10 atoms): 556 to 2,172 s each on 8 vCPUs (AMD EPYC).", "ωB97X-D3(BJ) relaxations of an anion, with its vibrations, and its single points in four functionals and with spin–orbit coupling, in PySCF, 3 runs (5 to 10 atoms): 1,162 to 2,740 s each on 8 vCPUs (AMD EPYC).", "ωB97X-D3(BJ) relaxations of a neutral species, with its vibrations, and its single points in four functionals and with spin–orbit coupling, and its ions at that structure, its Hartree–Fock orbitals and its dipole in small fields, in PySCF, 2 runs (1 to 5 atoms): 20 to 64 s each on 4 vCPUs (AMD EPYC).", "CCSD(T) in a quadruple-zeta basis, in PySCF, 6 runs (1 to 5 atoms): 6 to 30 s each on 4 vCPUs (AMD EPYC).", "ωB97X-D3(BJ) relaxations of a cation, with its vibrations, and its single points in four functionals and with spin–orbit coupling, in PySCF, 2 runs (1 to 5 atoms): 14 to 71 s each on 4 vCPUs (AMD EPYC).", "ωB97X-D3(BJ) relaxations of an anion, with its vibrations, and its single points in four functionals and with spin–orbit coupling, in PySCF, 2 runs (1 to 5 atoms): 13 to 70 s each on 4 vCPUs (AMD EPYC).", "CCSD(T) in a quadruple-zeta basis, in PySCF, 6 runs (5 atoms): 1,233 to 4,319 s each on 16 vCPUs (AMD EPYC, Intel Xeon)."]}